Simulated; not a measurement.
{"formula": "PtSe2", "space_group": "P-3m1", "property": "Raman spectrum", "method": {"name": "harmonic modes at Γ, from force constants by displacements in r²SCAN+rVV10", "program": "The DFT code, with our own scripts for the modes and their symmetries", "known_error": "In our tests on 8 metals, half of 23 measured Raman lines were met within 2.1%, but three were 13 to 15% off."}, "notes": ["The lines' areas aren't calculated.", "The k-points can move a metal's low modes far: in our tests a denser mesh raised one by half in one metal, and made a large imaginary one real in another.", "The values leave out spin–orbit coupling."], "caution": "Some of these results are doubtful; see the notes after them.", "structure": {"cell": {"a": 3.729, "c": 5.271}, "sites": [["Pt", "1a", 0, 0, 0], ["Se", "2d", "1/3", "2/3", 0.2464]], "relaxed_in": "r²SCAN+rVV10", "starting_structure": "a measured one from the Crystallography Open Database"}, "values": {"lines_allowed_by_symmetry": 2, "strongest_line_cm-1": null, "strongest_line_percent_of_area": null, "strongest_line_efficiency_1e-9_per_cm_per_sr": null, "total_efficiency_1e-9_per_cm_per_sr": null, "lines": [{"frequency_cm-1": 177, "symmetry": "Eg", "kinetic_energy_and_motion": "Se 100%"}, {"frequency_cm-1": 207, "symmetry": "A1g", "kinetic_energy_and_motion": "Se 100%"}], "optical_modes_by_where_symmetry_allows_them": {"Raman": "A1g + Eg", "infrared": "A2u + Eu"}}, "ground_state": {"method": "r²SCAN+rVV10", "program": "dft", "energy_above_hull_meV_per_atom": 0, "magnetic_order": "none"}, "notes_on_the_results": {"notes": ["In r²SCAN+rVV10 the crystal has no gap, so any laser would be in resonance.", "A separate calculation of its harmonic spectrum, by frozen waves, found no imaginary mode at its own wavevectors."]}, "run_times": {"this_property": ["r²SCAN+rVV10 finite-difference Γ-point phonons with their ground state (3 atoms, 3,900 k-points): 30 s on 16 vCPUs (AMD EPYC)."]}}